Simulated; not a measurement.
{"fragment": "CH3CH(CH3)NCH", "formula": "C4H8N", "face": "CoAl(110)", "about": "Part of a network of reactions for the thermal atomic layer deposition of CoAl on itself. The slab was cut from the crystal at rev-vdW-DF2's lattice (a = 2.839 Å), and is 6.2 Å thick, with its lowest 50% of atoms held and Al and Co outermost. It's the face that NiAl and RhAl have lowest in rev-vdW-DF2, and its surface energy is 5% above that of CoAl's own lowest, (210), at the middle of the film's range of chemical potentials. In rev-vdW-DF2's tests of this slab with Cl, CO and an adatom, a finer k-mesh than the energies' moved an energy of adsorption by up to 0.02 eV (0.8%), a wider cell (where the site was the same) by 0.006 eV (0.3%), and more held layers by 0.04 eV (1.9%), where the percentages are of those energies' mean size. The clean slab has no moment in rev-vdW-DF2, but r²SCAN+rVV10 has a magnetic state that is 41 meV an atom lower, which isn't used.", "method": "Plane-wave PAW DFT. rev-vdW-DF2 made the structures and vibrations, from starts that learned potentials proposed, and r²SCAN+rVV10, optB88-vdW and RPBE are single points on those structures. optB88-vdW is close kin to rev-vdW-DF2, so their agreement shows little, and RPBE has no dispersion, so it binds large fragments too weakly. A star marks what is adsorbed. Each fragment is alone in its cell on a clean face, where a film that grows is crowded and rough. Energies are electronic, with no zero-point energy unless they say so. The slab is Al32Co32, with its lowest 32 atoms held, in a cell of 0.91 nm² by 25 Å, with a dipole correction. Its k-mesh is 2×2 shifted for structures and 3×3 shifted for energies, which are extrapolated from a Gaussian smearing of 0.2 eV. Each energy had a search for lower electronic states. rev-vdW-DF2's also tested for a magnet, and the other methods have spin only where it found one. Free molecules and solids were relaxed in rev-vdW-DF2 too, in cells and meshes of their own, and each method has one cutoff for them and the slab. Atoms count as bonded within 1.22 times the sum of their covalent radii plus 0.1 Å, and hollows of different stacking aren't told apart. Wavenumbers are with the slab held still, so by the reduced mass the stretch of a bond to one of its atoms is too low, by up to about half where that atom is much the lighter.", "search": "The learned potential PET-MAD relaxed 112 starts, which were made by docking it at random sites. It then tried 96 changes to the lowest. Another learned potential relaxed 144 more starts. DFT relaxed 5 of the proposed structures.", "known_errors": ["Against 9 binding energies of H, O and small molecules on Ru, Rh and Ir, derived from measurements, the mean absolute error was 0.33 eV (29% of the mean size) in rev-vdW-DF2, 0.49 (43%) in r²SCAN+rVV10, 0.33 (29%) in optB88-vdW and 0.29 (25%) in RPBE. In rev-vdW-DF2, all of them were too strong. RPBE's error is mostly that of NH₃ and two alkanes, which it binds too weakly or not at all. In rev-vdW-DF2, 7 differences between them of over 0.2 eV (0.61 on average) were 25% off, and 100% had the right sign. So rev-vdW-DF2 missed our pass mark (0.2 eV and 25%, with differences under 50% off and 85% right in sign). Trends between faces are barely tested. No measured case had a halogen, a precursor or a large ligand, or was on Mo or a compound.", "A random 75 early fragments were searched again, about three times as hard and from another seed. In rev-vdW-DF2 that found a state over 0.1 eV lower (3% of a mean formation energy) in 6 of them, by at most 0.8 eV. The larger ones among them had had about 50 to 65 starts on PET-MAD, where later ones have 112."], "first_starts_that_became_something_else_on_PET-MAD": {"CH3CH(CH3)NC* + H*": 18}, "formation_energy_eV": {"reaction": "4 CH4(g) + NH3(g) → CH3CH(CH3)NCH* + 5.5 H2(g)", "rev-vdW-DF2": 2.25, "r²SCAN+rVV10": 2.55, "optB88-vdW": 2.23, "RPBE": 3.99, "range": "1.76 eV, 64% of their mean size (0.32 eV without RPBE)", "signs": "agree"}, "in_rev-vdW-DF2": {"bonded": "C to 1 Al and 2 Co; N to 1 Al and 1 Co", "bonds_to_the_slab_Å": {"C1–Co(s)": [1.9, 2.1], "C1–Al(s)": [2.44], "N3–Al(s)": [1.95], "N3–Co(s)": [2.03]}, "own_bonds_Å": {"C1–N3": 1.38, "N3–C4": 1.49, "C4–C6": 1.52, "C4–C10": 1.53}, "bader_charge_e": -0.99, "bader_charges_e": {"C1": -0.06, "N3": -1.31, "C4": 0.32, "C6": 0.01, "C10": 0.02}, "work_function_eV": {"clean": 5.0, "with_it": 4.21}, "d_band_centre_of_the_bonded_atoms_when_clean_eV": -0.72, "largest_move_of_a_slab_atom_Å": 0.18, "wavenumbers_cm-1": "54 74 86 190 210 226 228 265 300 390 514 530 656 793 798 899 908 928 1065 1113 1148 1183 1228 1302 1344 1346 1365 1426 1430 1442 1450 2877 2901 2931 2937 2998 3005 3012 3019", "poses_and_their_eV_above_it_on_the_structures_mesh": [["C to 1 Al and 2 Co; N to 1 Al and 1 Co", 0.0], ["C to 1 Al and 2 Co; N to 1 Al and 1 Co", 0.1], ["C to 1 Al and 2 Co; N to 1 Al and 1 Co", 0.11], ["C to 1 Co; N to 1 Co", 0.31]], "structure_Å": "C1 0.00 0.00 1.34; H2 0.51 -0.44 2.22; N3 -0.43 1.30 1.51; C4 -0.29 2.03 2.80; H5 -0.54 3.08 2.55; C6 1.12 1.99 3.38; H7 1.85 2.39 2.66; H8 1.15 2.61 4.29; H9 1.42 0.97 3.65; C10 -1.35 1.50 3.76; H11 -2.35 1.57 3.32; H12 -1.34 2.09 4.69; H13 -1.16 0.45 4.01; Al(s) 1.75 -0.96 -0.05; Co(s) 0.84 1.30 -0.07; Co(s) -0.73 -0.90 -0.16; Al(s) -1.73 1.51 0.07"}, "run_times": ["a search for a fragment's poses with the learned potential PET-MAD (77 atoms): 553 s on 16 vCPUs (AMD EPYC).", "relaxations with a learned potential, and not DFT (77 atoms): 27 s on one shared H100.", "rev-vdW-DF2 relaxation of a slab, 6 runs (64 to 77 atoms): 17 to 441 s each on 16 vCPUs (AMD EPYC, Intel Xeon).", "rev-vdW-DF2 single point on a slab, with a search for lower electronic states, 3 runs (64 to 77 atoms): 11 to 733 s each on 16 vCPUs (AMD EPYC, Intel Xeon).", "r²SCAN+rVV10 single point on a slab, with a search for lower electronic states, 2 runs (64 to 77 atoms): 66 to 103 s each on 16 vCPUs (AMD EPYC).", "optB88-vdW single point on a slab, with a search for lower electronic states, 2 runs (64 to 77 atoms): 23 to 59 s each on 16 vCPUs (AMD EPYC).", "RPBE single point on a slab, with a search for lower electronic states, 2 runs (64 to 77 atoms): 18 to 21 s each on 16 vCPUs (AMD EPYC).", "rev-vdW-DF2 force constants of an adsorbate by finite differences in the DFT code, 3 runs (77 atoms): 208 to 497 s each on 16 vCPUs (AMD EPYC)."]}